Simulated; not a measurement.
{"formula": "SbO(AsO4)", "space_group": "P2_12_12_1", "property": "point defect", "of": {"defect": "O vacancy", "site": ["O", "4a", 0.1869, 0.0201, 0.8061]}, "method": {"name": "DD-RSH-CAM supercell at one k-point, with the atoms held where r²SCAN left them after a search in PBEsol, and corrected for its size", "program": "Our DFT code for the hybrid's energies, with VASP 6.6.1 for the search and the defect's orbitals, our DFT code for the band gap and the permittivities, and pydefect 0.10.1 for the correction", "known_error": "Seven anion vacancies' levels were 0.2 eV from measured ones on average. Those checks against measurement, and any on this hybrid's levels in the notes, took its energies from VASP, and weren't repeated with our DFT code's, which are used here."}, "notes": ["Only the nearest neighbours are listed, so longer bonds may be left out.", "In our tests on nine oxides of Zn, Cd or main-group metals, DD-RSH-CAM's gap was always wider than the measured one, by 0.7 eV on average. So this gap may be too wide, and levels may lie nearer one edge or both than is given.", "The remaining notes are on the crystal's structure and ground state.", "The gap in r²SCAN is typically 20 to 30% too narrow, by our tests."], "caution": "Some of these results are doubtful; see the notes after them.", "structure": {"cell": {"a": 4.923, "b": 8.789, "c": 9.215}, "sites": [["Sb", "4a", 0.1171, 0.152, 0.3972], ["As", "4a", 0.1069, 0.5291, 0.7879], ["O", "4a", 0.0503, 0.5011, 0.9675], ["O", "4a", 0.0797, 0.8243, 0.0283], ["O", "4a", 0.1778, 0.6123, 0.2454], ["O", "4a", 0.1869, 0.0201, 0.8061], ["O", "4a", 0.2226, 0.706, 0.7494]], "relaxed_in": "r²SCAN", "starting_structure": "a calculated one from the Materials Project"}, "values": {"host_band_gap_eV": 6.3, "stable_charges": [2, 0, -1, -2], "transition_levels": [{"charges": "+2/0", "above_valence_band_eV": 3.95, "below_conduction_band_eV": 2.35}, {"charges": "0/-1", "above_valence_band_eV": 5.48, "below_conduction_band_eV": 0.82}, {"charges": "-1/-2", "above_valence_band_eV": 5.83, "below_conduction_band_eV": 0.47}]}, "ground_state": {"method": "r²SCAN", "program": "our DFT code", "energy_above_hull_meV_per_atom": 0, "magnetic_order": "none"}, "notes_on_the_results": {"notes": ["Charges from +2 to −2 were calculated, in a supercell of 56 atoms whose images lie 9.8 Å apart. There, at one mean-value k-point, away from Γ, VASP relaxed 16 defect structures with PBEsol, and then, with r²SCAN, the best at each charge that the defect held. A relaxation stops, often at its first step in the second functional, once it is predicted to gain under 4 meV more in the first or 8 meV in the second, and that gain is counted. One that runs out of steps may have up to 50 meV left. The size correction (after Kumagai and Oba) uses a static permittivity of 6.5 to 8.4 by axis. Of three sites it is on the one that is lowest at a charge of +2, by 0.41 and 0.66 eV in PBEsol. Its other charges were started only there, and on another site its levels may differ. Of the five sites that O has, only three were calculated.", "VASP then ran DD-RSH-CAM on five of the defect's structures and on the perfect cell, with the atoms held. Those are the states that were stable in r²SCAN or might become so, and the hybrid hasn't tested any other charge. The valence-band top is the perfect cell's highest level, moved by r²SCAN's step from its k-point to the true top, and the gap of 6.3 eV is DD-RSH-CAM's by our DFT code. These values leave out spin–orbit coupling, which hardly changes the ground state's gap. DD-RSH-CAM's share of exact exchange falls from 100% at short range to 32% at long range, which is the inverse of the crystal's electronic permittivity, and is half way between at 0.4 Å. Our DFT code then ran each of VASP's DD-RSH-CAM supercells again, with its own PAW files, starting from VASP's spins, and sought no other spin. The hybrid's energies and forces, the potentials for its size corrections and the perfect cell's levels are all our DFT code's. VASP's runs give only the shapes and heights of the defect's orbitals, which decide whether a state counts, and the atoms' shares of the spin.", "As the Fermi level rises through the gap, the defect's charge goes from +2 to 0, then −1, then −2. (+2/0) lies 3.95 eV above the valence-band top and 2.35 eV below the conduction-band bottom. It takes more than one electron at once (negative U), and there the charge +1 lies 0.74 eV higher. (0/−1) lies 5.48 eV above the valence-band top and 0.82 eV below the conduction-band bottom. (−1/−2) lies 5.83 eV above the valence-band top and 0.47 eV below the conduction-band bottom.", "Counting from the valence-band top, the study from r²SCAN's energies, in HSE06's gap of 4.0 eV, has (+2/0) at 2.13 eV; (0/−1) at 3.58 eV. That puts (+2/0) 1.84 eV and (0/−1) 0.39 eV below HSE06's conduction-band bottom.", "At a charge of +2, one As atom nearby moves 1.2 Å away from the site, and then has 4 O at 1.66 to 1.83 Å. At a charge of 0, its nearest As (at first 1.69 Å away) moves about 0.2 Å inwards, and its nearest Sb (at first 1.98 Å away) moves about 0.1 Å outwards. At a charge of −1, with one unpaired electron and 36% of the atoms' spin on one Sb, its nearest As (at first 1.69 Å away) moves about 0.2 Å inwards, and its nearest Sb (at first 1.98 Å away) moves about 0.05 Å inwards. At a charge of −2, its nearest As (at first 1.69 Å away) moves about 0.15 Å inwards, and its nearest Sb (at first 1.98 Å away) moves about 0.1 Å inwards.", "At a charge of +2, DD-RSH-CAM leaves a force of 1.8 eV/Å, net of any in the perfect cell, on an atom, so that state might gain up to some tenths of an eV by relaxing.", "The remaining notes are on the crystal's structure and ground state.", "Only estimates put some other structures of this formula higher, so one may still be lower. They rest partly on a stored DFT result in our DFT code's r²SCAN+rVV10, shifted by a fit to the scale of our DFT code's r²SCAN, and partly on a structure that a learned potential relaxed, and DFT didn't."]}, "run_times": {"this_property": ["Our DFT code, r²SCAN DFPT permittivity and Born charges with their ground state (28 atoms, 54 k-points, further k-points of its own for the field's response): 41 s on 16 vCPUs (AMD EPYC).", "Our DFT code, RPA@r²SCAN dielectric matrix at one q-point with its ground state (28 atoms, 2 k-points, 1,663 empty bands, 150 eV screening cutoff): 51 s on 16 vCPUs (AMD EPYC).", "Our DFT code, DD-RSH-CAM single point (28 atoms, 45 k-points): 4.1 min on 16 vCPUs (AMD EPYC).", "Our DFT code, DD-RSH-CAM's screened stand-in single point with band energies (28 atoms, 45 k-points, bands at 1 k-point): 4.3 min on 16 vCPUs (AMD EPYC).", "Our DFT code, r²SCAN single point (28 atoms, 24 k-points): 16 s on 4 vCPUs (AMD EPYC).", "Our DFT code, HSE06 single point with band energies (28 atoms, 45 k-points, bands at 1 k-point): 3.5 min on 16 vCPUs (AMD EPYC).", "Our DFT code, r²SCAN single point with band energies (28 atoms, 54 k-points, bands at 4 k-points): 37 s on 4 vCPUs (AMD EPYC).", "Our DFT code, r²SCAN DFPT Γ-point phonons, permittivity and Born charges with their ground state (28 atoms, 54 k-points, further k-points of its own for the field's response): 2.5 min on 16 vCPUs (AMD EPYC).", "pydefect, finite-size charge corrections, 24 runs: 2 to 4 s each on 4 vCPUs, summing to 62 s.", "Our DFT code, DD-RSH-CAM single point of a supercell, 6 runs (1 k-point): from 3.2 min (55 atoms) to 18 min (55 atoms, spin-polarised) on 4 vCPUs (Intel Xeon), summing to 40 min.", "Its runs, timed or not, include those on the perfect crystal, and the semilocal search for the defect's structures."]}}